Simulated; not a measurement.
{"formula": "Y2PtAl3", "space_group": "R-3m", "property": "Bader charges", "method": {"name": "r²SCAN, with Bader's analysis of the density", "program": "our DFT code", "known_error": "In our tests on over 100 crystals, our DFT code's and VASP's mean charges of an element differed by 0.01 e in the median, and by about 0.3 e at most, in perchlorates, where our DFT code's match a calculation with all the electrons."}, "notes": ["A Bader charge is not an oxidation state: in a salt it's usually smaller, and in an alloy it also counts how the atoms share the space.", "Our own script averages the atoms' charges, and gives any maximum of the density on a bond between two like atoms of a non-metal or metalloid to those atoms.", "Electrons between the atoms, as in an electride, count as an atom's unless the density has a maximum there.", "The values leave out spin–orbit coupling."], "structure": {"cell": {"a": 5.51, "c": 13.211}, "sites": [["Y", "6c", 0, 0, 0.3748], ["Pt", "3a", 0, 0, 0], ["Al", "9d", 0.5, 0, 0.5]], "relaxed_in": "r²SCAN", "starting_structure": "a calculated one from the Alexandria database"}, "values": {"mean_charges_e": {"Y": 1.49, "Pt": -3.03, "Al": 0.01}, "mean_basin_volumes_Å3": {"Y": 16.1, "Pt": 32.2, "Al": 17.1}}, "ground_state": {"method": "r²SCAN", "program": "our DFT code", "energy_above_hull_meV_per_atom": 48, "magnetic_order": "none"}, "run_times": {"this_property": ["Our DFT code, r²SCAN single point with Bader charges (6 atoms, 9×9×9 k-mesh): 11 s on 4 vCPUs (AMD EPYC)."]}}